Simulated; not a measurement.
{"material": "AlN with Be on 16.7% of the cation sites and Si on 16.7% of the cation sites, stress-free", "wanted": "its permittivity, stiffness and piezoelectric constants", "series": ["AlN with 8 X on cation sites and 8 Si on cation sites, in a cell of 48 formula units, stress-free: the element X changes", "AlN with 8 Be on cation sites and 8 X on cation sites, in a cell of 48 formula units, stress-free: the element X changes", "AlN with n Be on cation sites and n Si on cation sites, in a cell of 48 formula units, stress-free: the number n changes"], "method": "Plane-wave PAW DFT in our DFT code, at 0 K, in a neutral periodic cell of 48 formula units, Al32Be8Si8N48, with a smooth cutoff centred at 570 eV (510 in HSE06). Structures were searched with the learned potential PET-MAD, and relaxed on the forces of r²SCAN+rVV10. The cations are in one fixed quasi-random arrangement. The cell's a and c are relaxed, and it keeps its hexagonal shape. Values in r²SCAN, PBEsol, LDA and HSE06 are each relaxed again in that functional, on its own lattice. Gaps are between the last filled and the first empty level on four k-points that include Γ, after a search for lower electronic states. Optical permittivities and Born charges are by perturbation theory, on k-points that our DFT code refines. The ions' harmonic response, the stiffness and the Berry phases are by finite differences on the k-point (¼, ¼, ¼), and in HSE06 on those four points.", "definitions": "Permittivities are relative and at fixed strain, stiffnesses are at fixed field, and piezoelectric constants are the proper ones. All are those of one domain, with no part from moving walls, hopping defects or a change of phase. Axis 3 is c, from a cation to the anion that it bonds along c, and the tensors are averaged about it. d33f = e33/C33 and e31f = e31 − e33·C13/C33 are a clamped film's, kt² = e33²/(e33² + ε₀·ε33·C33), and the sound speed is the longitudinal one at open circuit. The effective polar frequency is that at which one vibration with all the Born charges' strength would give the ions' part of the permittivity. The shifts are means along axis 3, for a field or a strain along it, and linearity is tested only there. Coordinations are Hoppe's effective ones.", "known_errors": ["Mean errors of r²SCAN+rVV10 against measurements at room temperature, with marks that were set beforehand: undoped wurtzites' stiffness, 5% on 15 values (mark 10%); undoped wurtzites' piezoelectric constants, 17% on 6 values (mark 20%); undoped wurtzites' static permittivity, 8% on 5 values (mark 15%); AlScN's stiffness, 5% on 14 values (mark 10%) and 8% on 6 changes with doping (mark 50%); AlScN's piezoelectric constants e, 10% on 11 values (mark 20%) and 22% on 2 changes with doping (mark 50%); AlScN's piezoelectric constants d, 13% on 7 values (mark 30%); d33 in wurtzite alloys other than AlScN, 57% on 4 values (mark 30%), which misses; their gain in d33, 37% on 6 changes with doping (mark 50%); AlN alloys' coupling, 36% on 7 values (mark 30%) and 65% on 2 changes with doping (mark 50%), which misses; AlN alloys' sound speed, 6% on 5 values (mark 7%) and 20% on 3 changes with doping (mark 50%); AlN alloys' static permittivity, 19% on 8 values (mark 20%); wurtzites' optical permittivity, 12% on 11 values (mark 10%) and 37% on 5 changes with doping (mark 50%), which misses.", "For AlN and its alloys alone, the sizes were off by these amounts: static permittivity −35 to +15% (9 values); constants e −13 to +24% (14 values); constants d −22 to +28% (9 values); coupling −4 to +94% (7 values); stiffness −16 to +14% (19 values); optical permittivity −6 to −3% (3 values).", "Most alloys' measured values are films' or resonators', and laboratories differ by up to about half, so that error may not all be the method's. Strained films, GaN's piezoelectric constants and hosts other than AlN, GaN and ZnO weren't checked against measurements.", "Against denser k-meshes, in three alloys, the semilocal permittivities, stiffnesses and e33 moved by 0.2% at most, and the shears' e by under 2%.", "In 8 polar cells VASP, along our DFT code's patterns of shifts, differed on average by 12.6% in the ions' part of ε33, 1.2% in e33 and 0.3% in C33.", "In 12 nitride alloys, the standard deviation between two or three quasi-random arrangements was 0 to 8% in e33, 1 to 12% in d33f and 0 to 5% in ε33."], "phases": {"wurtzite": {"static_permittivity_33": {"r²SCAN+rVV10": 9.92, "r²SCAN": 9.98, "PBEsol": 10.53, "LDA": 10.24, "HSE06": 9.9}, "static_permittivity_11": {"r²SCAN+rVV10": 8.7, "r²SCAN": 8.77, "PBEsol": 9.15, "LDA": 8.91, "HSE06": 8.69}, "optical_permittivity_33": {"r²SCAN+rVV10": 4.46, "r²SCAN": 4.44, "PBEsol": 4.86, "LDA": 4.77, "HSE06": 4.38}, "optical_permittivity_11": {"r²SCAN+rVV10": 4.27, "r²SCAN": 4.26, "PBEsol": 4.63, "LDA": 4.55, "HSE06": 4.2}, "e33_C_per_m2": {"r²SCAN+rVV10": 1.27, "r²SCAN": 1.21, "PBEsol": 1.4, "LDA": 1.48, "HSE06": 1.31}, "e31_C_per_m2": {"r²SCAN+rVV10": -0.39, "r²SCAN": -0.36, "PBEsol": -0.47, "LDA": -0.5, "HSE06": -0.39}, "e15_C_per_m2": {"r²SCAN+rVV10": -0.19, "r²SCAN": -0.16, "PBEsol": -0.25, "LDA": -0.27, "HSE06": -0.19}, "d33_pm_per_V": {"r²SCAN+rVV10": 4.1, "r²SCAN": 3.9, "PBEsol": 5.0, "LDA": 5.1, "HSE06": 4.3}, "d31_pm_per_V": {"r²SCAN+rVV10": -1.5, "r²SCAN": -1.4, "PBEsol": -2.0, "LDA": -2.0, "HSE06": -1.6}, "d15_pm_per_V": {"r²SCAN+rVV10": -1.5, "r²SCAN": -1.3, "PBEsol": -2.1, "LDA": -2.3, "HSE06": -1.5}, "d33f_pm_per_V": {"r²SCAN+rVV10": 3.26, "r²SCAN": 3.12, "PBEsol": 3.87, "LDA": 3.9, "HSE06": 3.38}, "e31f_C_per_m2": {"r²SCAN+rVV10": -0.73, "r²SCAN": -0.67, "PBEsol": -0.87, "LDA": -0.93, "HSE06": -0.75}, "thickness_coupling_kt2_percent": {"r²SCAN+rVV10": 4.5, "r²SCAN": 4.1, "PBEsol": 5.5, "LDA": 6.0, "HSE06": 4.8}, "C33_GPa": {"r²SCAN+rVV10": 390, "r²SCAN": 388, "PBEsol": 362, "LDA": 380, "HSE06": 386}, "C11_GPa": {"r²SCAN+rVV10": 402, "r²SCAN": 398, "PBEsol": 376, "LDA": 395, "HSE06": 399}, "C12_GPa": {"r²SCAN+rVV10": 127, "r²SCAN": 123, "PBEsol": 125, "LDA": 132, "HSE06": 127}, "C13_GPa": {"r²SCAN+rVV10": 104, "r²SCAN": 101, "PBEsol": 104, "LDA": 109, "HSE06": 106}, "C44_GPa": {"r²SCAN+rVV10": 126, "r²SCAN": 126, "PBEsol": 115, "LDA": 120, "HSE06": 126}, "sound_speed_along_c_km_per_s": {"r²SCAN+rVV10": 11.2, "r²SCAN": 11.17, "PBEsol": 10.89, "LDA": 11.04, "HSE06": 11.15}, "gap_eV": {"r²SCAN+rVV10": 4.4, "r²SCAN": 4.42, "PBEsol": 3.68, "LDA": 3.84, "HSE06": 5.22}, "lattice_constants_A": {"r²SCAN+rVV10": [3.038, 4.872], "r²SCAN": [3.043, 4.878], "PBEsol": [3.045, 4.879], "LDA": [3.021, 4.84], "HSE06": [3.039, 4.865]}, "what_explains_them_in_r²SCAN+rVV10": {"c_over_a": 1.603, "mean_u": 0.3804, "least_and_most_buckling_of_a_column_A": [0.51, 0.71], "volume_per_cation_site_A3": 19.47, "density_g_per_cm3": 3.255, "by_element": {"Al": {"coordination": 3.9, "bond_A": 1.875, "bader_charge_e": 2.5, "born_charge_11_33_e": [2.56, 2.73], "shift_against_N_pm_per_MV_per_cm": 0.22, "shift_against_N_pm_per_percent_of_strain": 1.0}, "Be": {"coordination": 3.6, "bond_A": 1.78, "bader_charge_e": 1.73, "born_charge_11_33_e": [1.8, 1.84], "shift_against_N_pm_per_MV_per_cm": 0.28, "shift_against_N_pm_per_percent_of_strain": -0.07}, "Si": {"coordination": 3.9, "bond_A": 1.761, "bader_charge_e": 3.16, "born_charge_11_33_e": [3.08, 3.23], "shift_against_N_pm_per_MV_per_cm": 0.17, "shift_against_N_pm_per_percent_of_strain": 0.56}, "N": {"coordination": 3.8, "bond_A": 1.837, "bader_charge_e": -2.48, "born_charge_11_33_e": [-2.52, -2.66]}}, "largest_shear_stress_that_the_held_shape_leaves_GPa": 0.3, "effective_polar_frequency_11_33_per_cm": [646, 615], "ions'_part_of_the_permittivity_33": {"linear": 5.46, "between fields of ±1 MV/cm": 5.46}, "with_the_ions_clamped": {"e33_C_per_m2": -0.48, "C33_GPa": 510}, "ions'_part_of_e33_C_per_m2": {"linear": 1.75, "between strains of ±0.5%": 1.75}}}}, "changes": {"from": "AlN, stress-free", "the wurtzite phase's static permittivity along c": {"r²SCAN+rVV10": 0.77, "r²SCAN": 0.81, "PBEsol": 0.74, "LDA": 0.71, "HSE06": 0.75, "methods_agree_on_the_sign": "yes"}, "the wurtzite phase's e33, in C/m²": {"r²SCAN+rVV10": -0.24, "r²SCAN": -0.25, "PBEsol": -0.19, "LDA": -0.16, "HSE06": -0.22, "methods_agree_on_the_sign": "yes"}, "the wurtzite phase's d33 with its plane clamped, in pm/V": {"r²SCAN+rVV10": -0.66, "r²SCAN": -0.69, "PBEsol": -0.61, "LDA": -0.53, "HSE06": -0.64, "methods_agree_on_the_sign": "yes"}, "the wurtzite phase's thickness coupling kt², in %": {"r²SCAN+rVV10": -2.3, "r²SCAN": -2.3, "PBEsol": -2.1, "LDA": -1.9, "HSE06": -2.3, "methods_agree_on_the_sign": "yes"}, "the wurtzite phase's C33, in GPa": {"r²SCAN+rVV10": 6, "r²SCAN": 4, "PBEsol": 8, "LDA": 9, "HSE06": 5, "methods_agree_on_the_sign": "yes"}}, "r²SCAN+rVV10_structure_of_the_wurtzite_phase": {"cell_A": [[9.115, 0.0, 0.0], [0.0, 10.525, 0.0], [0.0, 0.0, 9.743]], "fractional_positions": {"Al": "0.9959 0.9912 0.9985; 0.1721 0.2456 0.0001; 0.0061 0.1698 0.2497; 0.0022 0.9970 0.5018; 0.1752 0.2438 0.5045; 0.0059 0.1645 0.7502; 0.1733 0.4155 0.7458; 0.9977 0.6671 0.2425; 0.1726 0.9203 0.2486; 0.0073 0.4999 0.4986; 0.0025 0.6674 0.7509; 0.1771 0.9198 0.7469; 0.3312 0.1646 0.2474; 0.4931 0.4159 0.2474; 0.4922 0.2454 0.5101; 0.3330 0.5010 0.9945; 0.4993 0.7574 0.9896; 0.4967 0.9229 0.2480; 0.4957 0.7578 0.5063; 0.4932 0.9243 0.7556; 0.8338 0.2473 0.9972; 0.6631 0.1661 0.2457; 0.6608 0.0016 0.4999; 0.8337 0.2469 0.5018; 0.6575 0.1688 0.7522; 0.8328 0.4171 0.7481; 0.6665 0.5018 0.9930; 0.8284 0.9191 0.2447; 0.6617 0.4990 0.5058; 0.8332 0.7536 0.5008; 0.6607 0.6660 0.7533; 0.8278 0.9158 0.7598", "Be": "0.1737 0.4106 0.2543; 0.3494 0.0046 0.0030; 0.3422 0.0053 0.5098; 0.3376 0.1667 0.7501; 0.4992 0.4113 0.7459; 0.3377 0.6663 0.7436; 0.6609 0.9932 0.0044; 0.8109 0.7602 0.0047", "Si": "0.0039 0.4997 0.0018; 0.1729 0.7485 0.9928; 0.1661 0.7524 0.5026; 0.4969 0.2463 0.9928; 0.3319 0.6605 0.2476; 0.3316 0.4969 0.5062; 0.8362 0.4173 0.2498; 0.6665 0.6660 0.2512", "N": "0.0012 0.9990 0.1923; 0.1686 0.2601 0.1925; 0.0023 0.1665 0.4415; 0.1778 0.4198 0.4383; 0.9996 0.9956 0.6938; 0.1730 0.2487 0.6951; 0.0012 0.1627 0.9440; 0.1590 0.4205 0.9425; 0.9942 0.4955 0.1863; 0.1776 0.7433 0.1818; 0.0095 0.6707 0.4371; 0.1695 0.9045 0.4410; 0.0011 0.5002 0.6882; 0.1724 0.7460 0.6794; 0.0128 0.6601 0.9503; 0.1658 0.9028 0.9415; 0.3324 0.0001 0.1806; 0.4990 0.2535 0.1784; 0.3352 0.1589 0.4372; 0.4889 0.4225 0.4398; 0.3341 0.0100 0.6857; 0.4934 0.2568 0.6969; 0.3420 0.1662 0.9419; 0.4990 0.4097 0.9427; 0.3272 0.5064 0.1913; 0.4975 0.7361 0.1967; 0.3235 0.6618 0.4336; 0.4929 0.9186 0.4391; 0.3382 0.5057 0.6827; 0.4928 0.7493 0.6943; 0.3274 0.6691 0.9351; 0.4997 0.9245 0.9480; 0.6644 0.0015 0.1861; 0.8327 0.2618 0.1929; 0.6639 0.1722 0.4378; 0.8354 0.4202 0.4297; 0.6659 0.0016 0.6907; 0.8339 0.2498 0.6932; 0.6598 0.1717 0.9468; 0.8451 0.4230 0.9444; 0.6741 0.5028 0.1965; 0.8206 0.7442 0.1912; 0.6638 0.6659 0.4317; 0.8315 0.9177 0.4380; 0.6619 0.4967 0.6943; 0.8324 0.7470 0.6907; 0.6683 0.6688 0.9455; 0.8233 0.9109 0.9507"}}, "run_times": ["one phase's search with PET-MAD, and its r²SCAN+rVV10 relaxations in our DFT code, 2 runs (96 atoms): 144 to 233 s each on 4 vCPUs (AMD EPYC).", "r²SCAN+rVV10 relaxations and responses to fields and strains, for 1 phase, in our DFT code (96 atoms): 505 s on 16 vCPUs (AMD EPYC).", "the phases relaxed again in r²SCAN, in our DFT code, with steps from PET-MAD (96 atoms): 127 s on 8 vCPUs (Intel Xeon).", "r²SCAN relaxations and responses to fields and strains, for 1 phase, in our DFT code (96 atoms): 722 s on 16 vCPUs (AMD EPYC 9755).", "the phases relaxed again in PBEsol, in our DFT code, with steps from PET-MAD (96 atoms): 132 s on 8 vCPUs (Intel Xeon).", "PBEsol relaxations and responses to fields and strains, for 1 phase, in our DFT code (96 atoms): 579 s on 16 vCPUs (AMD EPYC 9755).", "the phases relaxed again in LDA, in our DFT code, with steps from PET-MAD (96 atoms): 123 s on 8 vCPUs (Intel Xeon).", "LDA relaxations and responses to fields and strains, for 1 phase, in our DFT code (96 atoms): 266 s on 16 vCPUs (AMD EPYC).", "HSE06 relaxations and responses to fields and strains, for 1 phase, in our DFT code (96 atoms): 4,712 s on 16 vCPUs (AMD EPYC)."]}